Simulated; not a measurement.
{"formula": "Sc4RhCu2Al", "space_group": "R-3m", "property": "plasma frequency and Fermi velocity", "method": {"name": "r²SCAN", "program": "The DFT code and BoltzTraP2 26.3.1", "known_error": "In our tests on 28 metals, its plasma frequencies missed the measured ones by 13% in the median and were mostly too high, most of all in the magnets Fe and FeSn, at 1.7 and 2.6 times the measured."}, "notes": ["BoltzTraP2 interpolated the bands from 396 irreducible k-points. The sums over the Fermi surface are at 300 K, without spin–orbit coupling. The plasma frequency is Drude's, unscreened. All electrons are taken to have one mean free path λ, which isn't calculated. Correlations that make electrons heavier are left out."], "values": {"plasma_frequency_eV": 3.59, "rms_fermi_velocity_1e5_m_per_s": 3.86, "resistivity_times_mean_free_path_1e-16_ohm_m2": 15.6, "lowest_plasma_frequency_eV": 3.0, "highest_plasma_frequency_eV": 3.86, "resistivity_times_mean_free_path_along_best_axis_1e-16_ohm_m2": 13.7, "resistivity_times_mean_free_path_along_worst_axis_1e-16_ohm_m2": 21.4}, "structure": {"cell": {"a": 4.622, "c": 22.749}, "sites": [["Sc", "6c", 0, 0, 0.1186], ["Sc", "6c", 0, 0, 0.3706], ["Rh", "3a", 0, 0, 0], ["Cu", "6c", 0, 0, 0.2412], ["Al", "3b", 0, 0, 0.5]], "relaxed_in": "r²SCAN", "starting_structure": "a calculated one from the Alexandria database"}, "ground_state": {"method": "r²SCAN", "program": "dft", "energy_above_hull_meV_per_atom": 8, "magnetic_order": "none"}, "notes_on_the_results": {"notes": ["The plasma frequency is 3.86 eV in the ab plane and 3.00 along c, with a root mean square of 3.59. On their own k-mesh, these sums have 0.58 states per eV and atom at the Fermi level.", "The resistivity times λ is 13.7 × 10⁻¹⁶ Ω m² in the ab plane and 21.4 along c, with a harmonic mean of 15.6."]}, "run_times": {"this_property": ["r²SCAN single point with band energies, 2 runs (8 atoms, 392 k-points): 14 s (bands at 58 k-points) and 19 s (bands at 144 k-points) on 4 vCPUs (AMD EPYC).", "r²SCAN single point with band energies, 3 runs (8 atoms, 392 k-points): from 14 s (bands at 320 k-points) to 17 s (bands at 396 k-points) on 16 vCPUs (AMD EPYC), summing to 45 s.", "BoltzTraP2, band interpolation and Boltzmann transport, 3 runs (8 atoms, 4 bands): from 4 s (58 irreducible k-points) to 4 s (396 irreducible k-points) on 4 vCPUs (AMD EPYC), summing to 12 s.", "Together these used 15 vCPU-minutes."]}}